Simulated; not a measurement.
{"fragment": "AlCp", "formula": "AlC5H5", "abbreviations": {"Cp": "cyclopentadienyl, C5H5"}, "face": "D0₂₃-ZrAl₃(110)", "about": "Part of a network of reactions for the thermal atomic layer deposition of ZrAl3 on itself. The slab was cut from the crystal at rev-vdW-DF2's lattice (a = 4.007, c = 17.296 Å), and is 8.6 Å thick, with its lowest 57% of atoms held and Al outermost. In rev-vdW-DF2 it had the lowest surface energy of 26 endings of 5 low-index faces that aren't polar, each in its smallest cell, at chemical potentials midway between those of the film's equilibria with its two neighbouring solids. In rev-vdW-DF2's tests of this slab with Cl, CO and an adatom, a finer k-mesh than the energies' moved an energy of adsorption by up to 0.03 eV (1.9%), a wider cell (where the site was the same) by 0.01 eV (0.7%), and more held layers by 0.05 eV (3.6%), where the percentages are of those energies' mean size. The film is taken to be this form of the crystal, though it may grow in another, or be amorphous.", "method": "Plane-wave PAW DFT. rev-vdW-DF2 made the structures and vibrations, from starts that learned potentials proposed, and r²SCAN+rVV10, optB88-vdW and RPBE are single points on those structures. optB88-vdW is close kin to rev-vdW-DF2, so their agreement shows little, and RPBE has no dispersion, so it binds large fragments too weakly. A star marks what is adsorbed. Each fragment is alone in its cell on a clean face, where a film that grows is crowded and rough. Energies are electronic, with no zero-point energy unless they say so. The slab is Al66Zr18, with its lowest 48 atoms held, in a cell of 1.47 nm² by 25 Å, with a dipole correction. Its k-mesh is 2×2 shifted for structures and 3×3 shifted for energies, which are extrapolated from a Gaussian smearing of 0.2 eV. Each energy had a search for lower electronic states. rev-vdW-DF2's also tested for a magnet, and the other methods have spin only where it found one. Free molecules and solids were relaxed in rev-vdW-DF2 too, in cells and meshes of their own, and each method has one cutoff for them and the slab. Atoms count as bonded within 1.22 times the sum of their covalent radii plus 0.1 Å, and hollows of different stacking aren't told apart. Wavenumbers are with the slab held still, so by the reduced mass the stretch of a bond to one of its atoms is too low, by up to about half where that atom is much the lighter.", "search": "The learned potential PET-MAD relaxed 112 starts, which were made by docking it at random sites. It then tried 96 changes to the lowest. Another learned potential relaxed 144 more starts. DFT relaxed 4 of the proposed structures.", "known_errors": ["Against 9 binding energies of H, O and small molecules on Ru, Rh and Ir, derived from measurements, the mean absolute error was 0.33 eV (29% of the mean size) in rev-vdW-DF2, 0.49 (43%) in r²SCAN+rVV10, 0.33 (29%) in optB88-vdW and 0.29 (25%) in RPBE. In rev-vdW-DF2, all of them were too strong. RPBE's error is mostly that of NH₃ and two alkanes, which it binds too weakly or not at all. In rev-vdW-DF2, 7 differences between them of over 0.2 eV (0.61 on average) were 25% off, and 100% had the right sign. So rev-vdW-DF2 missed our pass mark (0.2 eV and 25%, with differences under 50% off and 85% right in sign). Trends between faces are barely tested. No measured case had a halogen, a precursor or a large ligand, or was on Mo or a compound.", "In all 26 whole reactions that were checked against tabulated enthalpies (of metal halides, carbonyls and RuO₄), all four methods put the way from the gaseous precursor to the film too far uphill, by a mean 1.6 to 1.9 eV a molecule (47% to 57% of the mean size). Their spread doesn't show this error, and how it's shared among the steps is unknown.", "A random 75 early fragments were searched again, about three times as hard and from another seed. In rev-vdW-DF2 that found a state over 0.1 eV lower (3% of a mean formation energy) in 6 of them, by at most 0.8 eV. The larger ones among them had had about 50 to 65 starts on PET-MAD, where later ones have 112."], "adsorption_energy_eV": {"reaction": "AlCp(g) → Al(Cp)*", "rev-vdW-DF2": -1.79, "r²SCAN+rVV10": -2.12, "optB88-vdW": -1.7, "RPBE": -1.19, "range": "0.93 eV, 55% of their mean size (0.42 eV without RPBE)", "signs": "agree"}, "formation_energy_eV": {"reaction": "Al(solid) + 5 CH4(g) → Al(Cp)* + 7.5 H2(g)", "rev-vdW-DF2": 4.93, "r²SCAN+rVV10": 5.63, "optB88-vdW": 4.89, "RPBE": 6.04, "range": "1.15 eV, 21% of their mean size (0.74 eV without RPBE)", "signs": "agree"}, "desorption": {"about": "Whole, by detailed balance with an ideal gas, assuming that every collision sticks with no barrier, on 15 sites a nm². It may react sooner. The adsorbate's atoms vibrate harmonically on a rigid slab, with imaginary modes and those under 50 cm⁻¹ raised to that, which understates the entropy of what is loosely bound.", "°C": [200, 300, 400], "rev-vdW-DF2_zero_point_change_on_adsorbing_eV": 0.03, "free_energy_of_adsorption_at_10_Pa_eV": {"rev-vdW-DF2": [-0.57, -0.33, -0.09], "r²SCAN+rVV10": [-0.9, -0.66, -0.42], "optB88-vdW": [-0.48, -0.24, -0.01], "RPBE": [0.03, 0.27, 0.51]}, "log10_rate_constant_per_s": {"rev-vdW-DF2": [-2.1, 1.0, 3.2], "r²SCAN+rVV10": [-5.6, -1.9, 0.7], "optB88-vdW": [-1.2, 1.8, 3.8], "RPBE": [4.3, 6.3, 7.7], "range": [9.9, 8.2, 7.0], "range_without_RPBE": [4.4, 3.7, 3.1]}}, "in_rev-vdW-DF2": {"bonded": "Al to 4 Al and 1 Zr", "bonds_to_the_slab_Å": {"Al1–Zr(s)": [2.71], "Al1–Al(s)": [3.01, 3.02, 3.02, 3.02]}, "own_bonds_Å": {"Al1–C2": 2.27, "Al1–C4": 2.27, "C2–C4": 1.43, "Al1–C6": 2.29, "C4–C6": 1.42, "Al1–C8": 2.27, "C6–C8": 1.42, "Al1–C10": 2.28, "C2–C10": 1.42, "C8–C10": 1.43}, "bader_charge_e": 0.03, "bader_charges_e": {"Al1": 0.8, "C2": -0.22, "C4": -0.22, "C6": -0.21, "C8": -0.22, "C10": -0.22}, "work_function_eV": {"clean": 4.21, "with_it": 3.76}, "d_band_centre_of_the_bonded_atoms_when_clean_eV": 1.24, "largest_move_of_a_slab_atom_Å": 0.08, "wavenumbers_cm-1": "33 38 40 102 132 141 223 225 420 590 591 784 786 811 836 837 875 880 1000 1001 1050 1051 1111 1244 1334 1336 1413 1414 3123 3128 3139 3140 3150", "poses_and_their_eV_above_it_on_the_structures_mesh": [["Al to 4 Al and 1 Zr", 0.0], ["Al to 5 Al", 0.36]], "structure_Å": "Al1 0.00 0.00 1.25; C2 -1.04 0.01 3.27; H3 -2.12 0.13 3.34; C4 -0.35 -1.23 3.13; H5 -0.80 -2.22 3.08; C6 1.04 -0.95 3.05; H7 1.84 -1.68 2.91; C8 1.21 0.47 3.12; H9 2.15 1.01 3.06; C10 -0.08 1.05 3.27; H11 -0.29 2.12 3.34; Zr(s) -0.14 0.12 -1.45; Al(s) -0.65 2.66 0.01; Al(s) -2.68 0.59 0.01; Al(s) 2.52 -0.43 -0.35; Al(s) 0.46 -2.53 -0.35"}, "run_times": ["a search for a fragment's poses with the learned potential PET-MAD (95 atoms): 997 s on 16 vCPUs (Intel Xeon).", "relaxations with a learned potential, and not DFT (95 atoms): 27 s on one shared H100.", "rev-vdW-DF2 relaxation of a slab, 5 runs (84 to 95 atoms): 34 to 415 s each on 16 vCPUs (AMD EPYC, Intel Xeon).", "rev-vdW-DF2 single point on a slab, with a search for lower electronic states, 3 runs (84 to 95 atoms): 63 to 272 s each on 16 vCPUs (AMD EPYC, Intel Xeon).", "r²SCAN+rVV10 single point on a slab, with a search for lower electronic states, 2 runs (84 to 95 atoms): 99 to 257 s each on 16 vCPUs (AMD EPYC, Intel Xeon).", "optB88-vdW single point on a slab, with a search for lower electronic states, 2 runs (84 to 95 atoms): 56 to 81 s each on 16 vCPUs (AMD EPYC, Intel Xeon).", "RPBE single point on a slab, with a search for lower electronic states, 2 runs (84 to 95 atoms): 23 to 31 s each on 16 vCPUs (AMD EPYC).", "rev-vdW-DF2 force constants of an adsorbate by finite differences in the DFT code, 2 runs (95 atoms): 388 to 575 s each on 16 vCPUs (AMD EPYC)."]}